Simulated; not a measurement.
{"formula": "AuGa", "space_group": "Pnma", "property": "phonon spectrum", "method": {"name": "harmonic phonons by finite displacements in r²SCAN", "program": "The DFT code for the forces and phonopy 4.13 for the interpolation, with our own scripts for the force constants and sums", "known_error": "In our tests on crystals that r²SCAN makes metals without moments, the entropy at 298 K was typically 2% from the measured one and at worst 13% too low (13 crystals), the highest optical frequency at Γ, without any longitudinal shift, typically 4% and at worst 14% (14), and the zone's boundary wasn't tested."}, "notes": ["The force constants are from frozen waves at 8 distinct wavevectors, on a superlattice that is at least 7 Å across.", "The electrons are smeared by 0.15 eV, which weakens any anomaly that comes from the Fermi surface.", "On a superlattice under 10 Å across the displacements may be off by 5% or more, since it has few of the long waves on which they rest.", "The sums over the modes are given whether or not the crystal survives to each temperature, and leave out anharmonicity, thermal expansion and the electrons' part.", "The k-points can move a metal's low modes far: in our tests a denser mesh raised one by half in one metal, and made a large imaginary one real in another.", "An instability that the Fermi surface causes between the calculated wavevectors could be missed, as could a weak one to a uniform strain.", "The Debye temperature is that of a Debye spectrum with the same mean frequency, and can lie far from the usual one, which rests on the sound waves.", "The dispersion's lines are in the reciprocal axes of the conventional cell, and run from Γ up to the wave that doubles the primitive cell. A point with * is interpolated, which is least sure for the lowest branches, and can make a real mode imaginary. On a superlattice under 10 Å across, a low mode with * can be off by half or more, as one was in our test of HfVGe.", "Wavevectors q are in the reciprocal axes of the conventional cell.", "The values leave out spin–orbit coupling."], "caution": "The crystal's structure or ground state is in some doubt; see the notes after the results.", "values": {"has_imaginary_modes": false, "highest_frequency_cm-1": 198, "optical_frequencies_at_gamma_cm-1": [40, 53, 60, 62, 63, 64, 74, 84, 109, 125, 128, 132, 133, 136, 137, 152, 164, 180, 187, 192, 198], "frequencies_at_zone_boundary_cm-1": {"q = (1/2, 0, 0)": [36, 36, 46, 46, 54, 54, 55, 55, 71, 71, 93, 93, 132, 132, 135, 135, 144, 144, 145, 145, 180, 180, 197, 197], "q = (0, 0, 1/2)": [39, 39, 45, 45, 56, 56, 67, 67, 77, 77, 83, 83, 126, 126, 131, 131, 146, 146, 153, 153, 188, 188, 192, 192], "q = (1/2, 0, 1/2)": [40, 40, 43, 43, 47, 47, 52, 52, 83, 83, 91, 91, 136, 136, 137, 137, 142, 142, 149, 149, 181, 181, 198, 198], "q = (1/2, 1/2, 0)": [43, 43, 43, 43, 64, 64, 64, 64, 84, 84, 84, 84, 121, 121, 121, 121, 173, 173, 173, 173, 184, 184, 184, 184], "q = (0, 1/2, 1/2)": [45, 45, 50, 50, 58, 58, 64, 64, 74, 74, 98, 98, 118, 118, 130, 130, 167, 167, 176, 176, 185, 185, 187, 187], "q = (0, 1/2, 0)": [47, 47, 53, 53, 62, 62, 69, 69, 73, 73, 74, 74, 128, 128, 132, 132, 170, 170, 172, 172, 179, 179, 190, 190], "q = (1/2, 1/2, 1/2)": [51, 51, 51, 51, 60, 60, 60, 60, 79, 79, 79, 79, 126, 126, 126, 126, 173, 173, 173, 173, 185, 185, 185, 185]}, "dispersion_cm-1": {"(ζ, 0, 0)": {"ζ = 0": [0, 0, 0, 40, 53, 60, 62, 63, 64, 73, 84, 109, 125, 128, 132, 133, 136, 137, 152, 164, 180, 187, 192, 198], "ζ = 1/8*": [11, 13, 22, 40, 53, 59, 61, 62, 64, 74, 82, 110, 125, 128, 133, 135, 136, 137, 152, 162, 179, 187, 193, 198], "ζ = 1/4*": [22, 26, 40, 41, 53, 57, 59, 59, 63, 76, 80, 108, 127, 129, 135, 135, 138, 138, 151, 157, 178, 186, 194, 197], "ζ = 3/8*": [30, 37, 39, 51, 53, 56, 56, 56, 65, 76, 83, 102, 130, 131, 134, 137, 139, 142, 148, 151, 178, 183, 196, 197], "ζ = 1/2": [36, 36, 46, 46, 54, 54, 55, 55, 71, 71, 93, 93, 132, 132, 135, 135, 144, 144, 145, 145, 180, 180, 197, 197]}, "(0, ζ, 0)": {"ζ = 0": [0, 0, 0, 40, 53, 60, 62, 63, 64, 73, 84, 109, 125, 128, 132, 133, 136, 137, 152, 164, 180, 187, 192, 198], "ζ = 1/8*": [17, 18, 35, 43, 54, 56, 59, 62, 67, 73, 88, 102, 114, 126, 132, 138, 145, 149, 156, 161, 179, 187, 190, 197], "ζ = 1/4*": [34, 35, 49, 51, 53, 57, 57, 65, 71, 73, 89, 93, 109, 122, 133, 151, 155, 158, 162, 163, 176, 187, 187, 194], "ζ = 3/8*": [46, 48, 48, 53, 56, 57, 63, 72, 73, 73, 79, 83, 117, 126, 134, 141, 166, 167, 170, 173, 173, 183, 188, 192], "ζ = 1/2": [47, 47, 53, 53, 62, 62, 69, 69, 73, 73, 74, 74, 128, 128, 132, 132, 170, 170, 172, 172, 179, 179, 190, 190]}, "(0, 0, ζ)": {"ζ = 0": [0, 0, 0, 40, 53, 60, 62, 63, 64, 73, 84, 109, 125, 128, 132, 133, 136, 137, 152, 164, 180, 187, 192, 198], "ζ = 1/8*": [12, 13, 23, 41, 52, 59, 62, 62, 67, 73, 83, 108, 124, 128, 132, 133, 138, 139, 152, 163, 180, 187, 192, 197], "ζ = 1/4*": [22, 24, 43, 44, 52, 60, 60, 61, 71, 72, 81, 103, 123, 129, 131, 132, 140, 144, 151, 160, 182, 189, 192, 196], "ζ = 3/8*": [31, 35, 43, 52, 53, 59, 63, 67, 71, 75, 79, 95, 124, 129, 130, 132, 142, 148, 149, 156, 184, 191, 191, 194], "ζ = 1/2": [39, 39, 45, 45, 56, 56, 67, 67, 77, 77, 83, 83, 126, 126, 131, 131, 146, 146, 153, 153, 188, 188, 192, 192]}}, "density_of_states": {"bin_width_cm-1": 10, "percent_of_modes": [0, 0, 1, 3, 10, 12, 7, 7, 7, 2, 0, 2, 7, 7, 4, 5, 5, 5, 10, 5]}, "mean_frequency_cm-1": 110, "mean_frequency_by_element_cm-1": {"Au": 79, "Ga": 141}, "debye_temperature_of_the_mean_frequency_K": 211, "widest_gap_cm-1": 0, "zero_point_energy_meV_per_atom": 20.4, "vibrational_free_energy_meV_per_atom": {"50 K": 19, "100 K": 11, "200 K": -18, "298 K": -58, "600 K": -228, "1000 K": -512}, "vibrational_entropy_J_per_K_mol_atoms": {"50 K": 8.4, "100 K": 19.8, "200 K": 35.0, "298 K": 44.6, "600 K": 61.7, "1000 K": 74.4}, "isochoric_heat_capacity_J_per_K_mol_atoms": {"50 K": 12.6, "100 K": 19.9, "200 K": 23.4, "298 K": 24.2, "600 K": 24.8, "1000 K": 24.9}, "isochoric_specific_heat_at_298_K_J_per_g_K": 0.182, "mean_on_site_force_constant_N_per_m": {"Au": 91, "Ga": 90}, "rms_displacement_along_one_axis_at_298_K_Å": {"Au": 0.105, "Ga": 0.106}, "rms_displacement_along_one_axis_at_0_K_Å": {"Au": 0.037, "Ga": 0.046}, "rms_displacement_by_axis_at_298_K_Å": {"Au": {"a": 0.11, "b": 0.111, "c": 0.095}, "Ga": {"a": 0.106, "b": 0.109, "c": 0.103}}}, "structure": {"cell": {"a": 6.117, "b": 3.659, "c": 6.343}, "sites": [["Au", "4c", 0.0047, 0.25, 0.1883], ["Ga", "4c", 0.1788, 0.25, 0.5761]], "relaxed_in": "r²SCAN", "starting_structure": "a measured one from the Crystallography Open Database"}, "ground_state": {"method": "r²SCAN", "program": "dft", "energy_above_hull_meV_per_atom": 0, "magnetic_order": "none"}, "notes_on_the_results": {"notes": ["The zone's boundary is listed only where a wave doubles the cell. The softest mode there has 82% of its kinetic energy on Au and 18% on Ga, and moves the atoms mostly along b. Au moves furthest.", "The spectrum has no gap wider than 6 cm⁻¹.", "The remaining notes are on the crystal's structure and ground state.", "Its cell's b ends 7% longer than in the measured structure from which it began, which is beyond the usual error."]}, "run_times": {"this_property": ["r²SCAN single point (8 atoms, 640 k-points): 54 s on 4 vCPUs (Intel Xeon).", "r²SCAN single point, 32 runs: from 13 s (8 atoms, 640 k-points) to 2.0 min (16 atoms, 320 k-points) on 16 vCPUs, summing to 33 min.", "phonopy, phonon spectrum and thermal properties from given force constants (8 atoms): 2 s on 4 vCPUs (AMD EPYC).", "phonopy, phonon density of states from given force constants (8 atoms): 2 s on 4 vCPUs (AMD EPYC).", "phonopy, phonon dispersion from given force constants (8 atoms): 2 s on 4 vCPUs (AMD EPYC).", "Together these used 9.0 vCPU-hours."]}}